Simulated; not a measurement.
{"formula": "AgZnF6", "space_group": "R-3", "property": "electric field gradients and quadrupole couplings", "method": {"name": "r²SCAN", "program": "dft", "known_error": "In our tests on 74 crystals, none a known magnet or with a U, 83 quadrupole couplings lay typically 10% from the measured ones, but small ones can be far off, and in four salts with nearly degenerate d orbitals Fe's Mössbauer splittings were mostly 1.6 to 3 times too large."}, "notes": ["The gradients are for atoms at rest. Vzz is the tensor's principal value of largest size. A coupling is the size of eQVzz/h, for the isotope's tabulated quadrupole moment Q (Stone, IAEA, INDC(NDS)-0833, 2021).", "The remaining notes are on the crystal's structure and ground state.", "r²SCAN can choose the wrong magnetic order, or give one to a crystal that really has none."], "caution": "The crystal's structure or ground state is in some doubt; see the notes after the results.", "structure": {"cell": {"a": 5.055, "c": 13.852}, "sites": [["Ag", "3a", 0, 0, 0], ["Zn", "3b", 0, 0, 0.5], ["F", "18f", 0, 0.3606, 0.2494]], "relaxed_in": "r²SCAN", "starting_structure": "a calculated one from the Alexandria database"}, "values": {"sites": {"Ag": {"Vzz_1e21_V_per_m2": -14.8, "asymmetry": 0.24}, "Zn": {"Vzz_1e21_V_per_m2": -3.71, "asymmetry": 0.43, "Vzz_axis": "towards a neighbouring F", "isotope": "67Zn", "quadrupole_coupling_size_MHz": 10.9, "highest_NQR_line_MHz": 3.17}, "F": {"Vzz_1e21_V_per_m2": 25.3, "asymmetry": 0.17}}}, "ground_state": {"method": "r²SCAN", "program": "dft", "energy_above_hull_meV_per_atom": 2, "magnetic_order": "antiferromagnetic"}, "notes_on_the_results": {"notes": ["The gradients are those of the magnetic state, whose order, uneven filling of the orbitals or slight distortion can give a site a gradient or an asymmetry that the structure's symmetry forbids. Where it makes a site's atoms differ, the largest is given. Vzz runs from +18.3 to +25.3 at F. An NQR line leaves out the hyperfine field of that order, which would split it.", "The remaining notes are on the crystal's structure and ground state.", "In its magnetic order, a distortion strains the crystal by up to 2.1% and shifts atoms by up to 0.07 Å, which is averaged out in the structure that is given.", "Without a U, the gap in r²SCAN of a compound with moments on an open d shell can be several times too narrow."]}, "run_times": {"this_property": ["r²SCAN single point with electric field gradients (16 atoms, 512 k-points, spin-polarised): 85 s on 16 vCPUs (AMD EPYC)."]}}